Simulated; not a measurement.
{"step": "Ru(dmbd)(CO)3* → Ru(CH3C(CH2)C(CH2)CH2)(CO)3* + H*", "abbreviations": {"dmbd": "2,3-dimethylbutadiene, C6H10"}, "face": "Ru(10-15)", "about": "Part of a network of reactions for the thermal atomic layer deposition of Ru on itself. The slab was cut from the crystal at rev-vdW-DF2's lattice (a = 2.711, c = 4.276 Å), and is 7.2 Å thick, with its lowest 50% of atoms held. It has narrow (0001) terraces, between steps of both close-packed sorts. In rev-vdW-DF2's tests of this slab with Cl, CO and an adatom, a finer k-mesh than the energies' moved an energy of adsorption by up to 0.01 eV (0.6%), a wider cell (where the site was the same) by 0.01 eV (0.6%), and more held layers by 0.13 eV (7.0%), where the percentages are of those energies' mean size.", "method": "Plane-wave PAW DFT in our DFT code. rev-vdW-DF2 made the structures and vibrations, from starts that learned potentials proposed, and r²SCAN+rVV10, optB88-vdW and RPBE are single points on those structures. optB88-vdW is close kin to rev-vdW-DF2, so their agreement shows little, and RPBE has no dispersion, so it binds large fragments too weakly. A star marks what is adsorbed. Each fragment is alone in its cell on a clean face, where a film that grows is crowded and rough. Energies are electronic, with no zero-point energy unless they say so. The slab is Ru100, with its lowest 50 atoms held, in a cell of 1.69 nm² by 25 Å, with a dipole correction. Its k-mesh is 2×2 shifted for structures and 2×2 shifted for energies, which are extrapolated from a Gaussian smearing of 0.2 eV. Each energy had a search for lower electronic states. rev-vdW-DF2's also tested for a magnet, and the other methods have spin only where it found one. Wavenumbers are with the slab held still, so by the reduced mass the stretch of a bond to one of its atoms is too low, by up to about half where that atom is much the lighter. Reactants and products are each at their lowest found, and apart, from runs that aren't among those timed here. For a metal complex that any cycle doses, a whole silane, H2, O2, O3 and N2O, that is only among the forms in which it lands from the gas. Free molecules and solids were relaxed in rev-vdW-DF2 too, in cells and meshes of their own, and each method has one cutoff for them and the slab. Atoms count as bonded within 1.22 times the sum of their covalent radii plus 0.1 Å, and hollows of different stacking aren't told apart.", "search": "The learned potential PET-MAD began 18 scans and 40 guesses with the bonds half made, and refined the lowest, which it also tried at 24 other places. Another learned potential climbed from 32 copies of the lowest tops. A second search began from a low pose of Ru(dmbd)(CO)3* that DFT had relaxed. DFT tried 6 of the lowest paths, and a lower one may exist. Moves between sites and conformers are taken to be faster than the step. One calculator jumped between all these structures, which is the likely cause of any warning on its trajectory's energy.", "known_errors": ["Against 15 barriers of small molecules on Ru, Rh, Ir and NiAl, derived from measurements (three are those of functionals that match molecular beams, one of them RPBE), the mean absolute error was 0.41 eV (46% of the mean size) in rev-vdW-DF2, 0.50 (55%) in r²SCAN+rVV10, 0.35 (39%) in optB88-vdW and 0.16 (18%) in RPBE. On average rev-vdW-DF2 put the 7 from the gas 0.56 eV (77%) too low, the 5 splittings on the surface 0.29 eV (31%) too low and the 3 recombinations 0.28 eV (22%) too high. In rev-vdW-DF2, 29 differences between them of over 0.2 eV (0.87 on average) were 58% off, and 86% had the right sign. So rev-vdW-DF2 missed our pass mark (0.2 eV and 25%, with differences under 50% off and 85% right in sign). RPBE met it. Trends between faces are barely tested. No measured case had a halogen, a precursor or a large ligand, or was on Mo or a silicide.", "In all 26 whole reactions that were checked against tabulated enthalpies (of metal halides, carbonyls and RuO₄), all four methods put the way from the gaseous precursor to the film too far uphill, by a mean 1.6 to 1.9 eV a molecule (47% to 57% of the mean size). Their spread doesn't show this error, and how it's shared among the steps is unknown.", "A random 162 steps were searched again on PET-MAD alone, about three times as hard and from another seed. In rev-vdW-DF2 its top was over 0.1 eV lower (about 14% of a typical barrier) in 24, and that much higher in 11. Only 10 of the lower ones were converged saddles that lead to the products, and those were at most 0.5 eV lower.", "As a test of the program alone, VASP made r²SCAN+rVV10 single points on the same structures for 1099 steps of smaller fragments without spin. Its barriers differed from our DFT code's by a mean 0.004 eV (0.6% of their mean size), and by at most 0.03."], "outcome": "The top is a saddle that was converged on DFT's forces, with a negative curvature along its mode. DFT relaxations from its two sides gave the structures before and after it. Those could stop at 0.05 eV/Å, so either may be a shelf and no true minimum.", "top_above_the_reactants_eV": {"rev-vdW-DF2": 0.42, "r²SCAN+rVV10": 0.39, "optB88-vdW": 0.55, "RPBE": 0.64, "range": "0.25 eV, 50% of their mean size (0.16 eV without RPBE)"}, "top_above_the_free_molecule_eV": {"rev-vdW-DF2": -4.43, "r²SCAN+rVV10": -5.2, "optB88-vdW": -4.12, "RPBE": -1.25, "range": "3.95 eV, 105% of their mean size (1.08 eV without RPBE)", "signs": "agree"}, "reaction_energy_eV": {"rev-vdW-DF2": -0.22, "r²SCAN+rVV10": -0.27, "optB88-vdW": -0.06, "RPBE": 0.19, "range": "0.46 eV, 249% of their mean size (0.21 eV without RPBE)", "signs": "differ, but only by RPBE's"}, "rates": {"about": "By transition-state theory, at kT/h over the highest in free energy of the top and the two sides, with no tunnelling, diffusion or count of equivalent paths. Where two fragments meet, a constant is per site, and is to be multiplied by both coverages. The adsorbate's atoms vibrate harmonically on a rigid slab, with imaginary modes and those under 50 cm⁻¹ raised to that, which understates the entropy of what is loosely bound.", "°C": [200, 300, 400], "forward": {"rev-vdW-DF2_zero_point_change_to_the_top_eV": -0.14, "rev-vdW-DF2_prefactor_over_the_top_at_300_°C_per_s": "2.0e+12", "log10_rate_constant_per_s": {"rev-vdW-DF2": [9.3, 9.9, 10.3], "r²SCAN+rVV10": [9.5, 10.1, 10.4], "optB88-vdW": [7.9, 8.7, 9.2], "RPBE": [6.9, 7.9, 8.6], "range": [2.6, 2.2, 1.8], "range_without_RPBE": [1.6, 1.4, 1.2]}}, "backward": {"rev-vdW-DF2_zero_point_change_to_the_top_eV": 0.04, "rev-vdW-DF2_prefactor_over_the_top_at_300_°C_per_s": "5.0e+12", "log10_rate_constant_per_s": {"rev-vdW-DF2": [5.4, 6.7, 7.6], "r²SCAN+rVV10": [5.1, 6.5, 7.4], "optB88-vdW": [5.8, 7.0, 7.8], "RPBE": [7.5, 8.4, 9.1], "range": [2.4, 1.9, 1.7], "range_without_RPBE": [0.7, 0.5, 0.4]}}, "from_the_gas": {"about": "Of an ideal gas that is trapped at every collision, and then either leaves or takes this step, on 15 sites a nm².", "collisions_per_site_and_s_at_10_Pa": [4900.0, 4500.0, 4100.0], "log10_chance_per_collision": {"rev-vdW-DF2": [0.0, 0.0, 0.0], "r²SCAN+rVV10": [0.0, 0.0, 0.0], "optB88-vdW": [0.0, 0.0, 0.0], "RPBE": [0.0, 0.0, 0.0], "range": [0.0, 0.0, 0.0], "range_without_RPBE": [0.0, 0.0, 0.0]}}}, "in_rev-vdW-DF2": {"apart": {"Ru(dmbd)(CO)3*": "Ru to 5 Ru; C to 2 Ru (×2); C to 1 Ru (×2); O to 1 Ru (×2)", "Ru(CH3C(CH2)C(CH2)CH2)(CO)3*": "Ru to 5 Ru; C to 1 Ru (×2); C to 2 Ru (×3); O to 1 Ru (×2)", "H*": "H to 2 Ru"}, "along_the_path": {"before": {"eV_against_the_top_on_the_structures_mesh": -0.42, "parting_C14–H15_Å": 1.1, "bonded": "Ru to 5 Ru; C to 2 Ru (×2); C to 1 Ru (×2); O to 1 Ru (×2)"}, "top": {"eV_against_the_top_on_the_structures_mesh": 0.0, "parting_C14–H15_Å": 1.47, "bonded": "Ru to 5 Ru; C to 2 Ru (×2); C to 1 Ru (×3); H to 1 Ru; O to 1 Ru (×2)"}, "after": {"eV_against_the_top_on_the_structures_mesh": -0.59, "parting_C14–H15_Å": 2.4, "bonded": "Ru to 5 Ru; C to 2 Ru (×2); C to 1 Ru (×3); H to 3 Ru; O to 1 Ru"}}, "at_the_top": {"bonds_to_the_slab_Å": {"Ru1–Ru(s)": [2.63, 2.73, 2.76, 2.78, 3.02], "C2–Ru(s)": [2.25, 2.35], "C5–Ru(s)": [2.13], "C14–Ru(s)": [2.33], "H15–Ru(s)": [1.71], "C18–Ru(s)": [2.03], "O19–Ru(s)": [2.36], "C22–Ru(s)": [2.12, 2.38], "O23–Ru(s)": [2.25]}, "own_bonds_Å": {"C2–C5": 1.46, "C5–C6": 1.51, "C5–C10": 1.46, "Ru1–C11": 2.19, "C10–C11": 1.46, "C10–C14": 1.48, "Ru1–C18": 2.11, "C18–O19": 1.22, "Ru1–C20": 1.89, "C20–O21": 1.16, "Ru1–C22": 2.0, "C22–O23": 1.23}, "bader_charge_e": -1.27, "bader_charges_e": {"Ru1": 0.53, "C2": -0.24, "C5": -0.09, "C6": 0.02, "C10": -0.06, "C11": -0.11, "C14": -0.12, "C18": 0.56, "O19": -1.12, "C20": 0.9, "O21": -1.13, "C22": 0.49, "O23": -1.11}, "work_function_eV": {"clean": 4.87, "with_it": 4.56}, "d_band_centre_of_the_bonded_atoms_when_clean_eV": -1.43, "largest_move_of_a_slab_atom_Å": 0.15, "wavenumbers_cm-1": "895i 51 76 88 93 105 131 135 142 159 166 197 213 230 251 290 303 306 324 348 363 376 396 415 427 443 451 461 466 481 489 512 519 637 680 702 764 861 891 929 967 982 1007 1009 1084 1114 1177 1189 1266 1342 1353 1374 1403 1423 1431 1453 1488 1528 1742 1933 2763 2893 2953 2976 2994 3005 3062 3065 3073", "structure_Å": "Ru1 0.00 0.00 0.84; C2 3.41 -1.48 1.78; H3 4.36 -2.03 2.00; H4 2.53 -2.00 2.18; C5 3.54 -0.04 1.94; C6 4.92 0.53 2.23; H7 5.07 0.61 3.32; H8 5.70 -0.14 1.82; H9 5.09 1.52 1.78; C10 2.35 0.78 2.18; C11 1.12 0.20 2.70; H12 1.22 -0.80 3.14; H13 0.57 0.87 3.37; C14 2.44 2.26 2.15; H15 2.25 3.23 1.07; H16 3.46 2.65 2.29; H17 1.74 2.74 2.84; C18 -0.21 2.10 0.93; O19 -0.77 3.03 1.49; C20 -1.48 -0.29 1.98; O21 -2.29 -0.42 2.80; C22 0.40 -1.94 0.59; O23 0.42 -3.01 1.21; Ru(s) -0.51 1.06 -1.52; Ru(s) 0.80 -1.40 -1.42; Ru(s) -1.86 -1.26 -0.71; Ru(s) 1.59 2.09 -0.01; Ru(s) 2.86 -0.32 -0.06; Ru(s) 4.16 -2.68 -0.10; Ru(s) 0.22 4.48 -0.10; Ru(s) -0.50 -3.71 -0.72"}}, "notes": ["Whatever has over nine atoms other than H is in a wider cell than the rest. Each energy is taken against its own cell's clean slab."], "doubts": ["Some of these results are doubtful; see the notes after them."], "notes_on_the_results": {"doubts": ["On PET-MAD the molecule broke as it landed in 18 of 112 tries, so it probably also has a faster way to split than this one."]}, "run_times": ["a search for a fragment's poses with the learned potential PET-MAD (123 atoms): 3,363 s on 16 vCPUs (Intel Xeon).", "a search for a step's saddles with the learned potential PET-MAD, 2 runs (123 atoms): 1,372 to 2,852 s each on 16 vCPUs (AMD EPYC, Intel Xeon).", "rev-vdW-DF2 search for a saddle and its ends in our DFT code, with the learned potential PET-MAD choosing the steps, 3 runs (123 atoms): 1,776 to 3,486 s each on 16 vCPUs (AMD EPYC, Intel Xeon).", "rev-vdW-DF2 relaxation of a slab in our DFT code (100 atoms): 60 s on 16 vCPUs (AMD EPYC).", "rev-vdW-DF2 single point on a slab in our DFT code, with a search for lower electronic states, 3 runs (100 to 123 atoms): 44 to 807 s each on 16 vCPUs (AMD EPYC, Intel Xeon).", "r²SCAN+rVV10 single point on a slab in our DFT code, with a search for lower electronic states, 2 runs (100 to 123 atoms): 226 to 435 s each on 16 vCPUs (AMD EPYC, Intel Xeon).", "optB88-vdW single point on a slab in our DFT code, with a search for lower electronic states, 2 runs (100 to 123 atoms): 54 to 145 s each on 16 vCPUs (AMD EPYC, Intel Xeon).", "RPBE single point on a slab in our DFT code, with a search for lower electronic states, 2 runs (100 to 123 atoms): 59 s each on 16 vCPUs (AMD EPYC, Intel Xeon).", "searches for saddles and their ends with a learned potential, and not DFT (123 atoms): 52 s on one shared H100.", "rev-vdW-DF2 force constants of an adsorbate by finite differences in our DFT code, 4 runs (123 atoms): 1,623 to 2,204 s each on 16 vCPUs (AMD EPYC, Intel Xeon)."]}